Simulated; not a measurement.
{"formula": "C10H14Cd2Cl4CuN4O8", "space_group": "P-1", "property": "band gap and magnetic moments under pressure", "method": {"name": "r²SCAN+rVV10, from cells of slightly less and more volume with the shape and atoms relaxed, at 0 K", "program": "dft", "known_error": "In our tests of r²SCAN on nine mostly stiff crystals without moments, the gap's dE/d ln V was on average 1.0 eV from the measured one and its dE/dP 7 meV per GPa, though a soft crystal's error per GPa can be many times that, and those tests say nothing of a magnet's slopes."}, "notes": ["Its molecules, chains or layers are only weakly bound to one another, so the modulus, and any slope per GPa, is rough.", "The remaining notes are on the crystal's structure and ground state.", "r²SCAN binds monovalent Cu in oxides too weakly against divalent Cu and the metal, by about 0.1 eV for each Cu atom in our test against measurement. So it makes Cu₂O unstable against CuO and Cu, though the real one is stable.", "Without a U, the gap in r²SCAN+rVV10 of a compound with moments on an open d shell can be several times too narrow.", "r²SCAN+rVV10 can choose the wrong magnetic order, or give one to a crystal that really has none."], "caution": "The crystal's structure or ground state is in some doubt; see the notes after the results.", "values": {"gap_slope_with_pressure_meV_per_GPa": -75.7, "gap_slope_with_log_volume_eV": 1.34, "least_direct_gap_slope_with_log_volume_eV": 1.33, "log_moment_slope_with_log_volume": null, "hydrostatic_bulk_modulus_GPa": 17.7}, "structure": {"cell": {"a": 6.649, "b": 7.975, "c": 10.29, "alpha": 75.96, "beta": 74.68, "gamma": 86.93}, "sites": [["Cu", "1a", 0, 0, 0], ["Cd", "2i", 0.2884, 0.4933, 0.4123], ["C", "2i", 0.0021, 0.7403, 0.8653], ["C", "2i", 0.0467, 0.3581, 0.2165], ["C", "2i", 0.1613, 0.6894, 0.9468], ["C", "2i", 0.2539, 0.0673, 0.1816], ["C", "2i", 0.3035, 0.1675, 0.262], ["O", "2i", 0.1696, 0.7859, 0.0283], ["O", "2i", 0.2666, 0.5586, 0.9369], ["O", "2i", 0.2918, 0.093, 0.8072], ["O", "2i", 0.4539, 0.6491, 0.1811], ["N", "2i", 0.1023, 0.1153, 0.1182], ["N", "2i", 0.2001, 0.3122, 0.2787], ["H", "2i", 0.0365, 0.5242, 0.7699], ["H", "2i", 0.2316, 0.1464, 0.7308], ["H", "2i", 0.3358, 0.9498, 0.1678], ["H", "2i", 0.3777, 0.1855, 0.8126], ["H", "2i", 0.351, 0.6872, 0.1268], ["H", "2i", 0.4282, 0.1305, 0.3128], ["H", "2i", 0.4514, 0.4294, 0.8656], ["Cl", "2i", 0.017, 0.2969, 0.6191], ["Cl", "2i", 0.4034, 0.6982, 0.5436]], "relaxed_in": "r²SCAN+rVV10", "starting_structure": "a measured one from the Crystallography Open Database"}, "ground_state": {"method": "r²SCAN+rVV10", "program": "dft", "energy_above_hull_meV_per_atom": 169, "band_gap_eV": 1.57, "magnetic_order": "ferromagnetic", "kind_of_order_is_decided_in_this_method": false}, "notes_on_the_results": {"notes": ["With 2% less and more volume (steps of 0.02 in ln V), and the shape and atoms relaxed, in the same magnetic order, the pressure changes by +0.38 and −0.33 GPa, which is a bulk modulus of 17.7 GPa. Each 1% of volume changes a by 0.12%, b by 0.50% and c by 0.17%, and the angles too.", "The r²SCAN+rVV10 gap changes by −26 meV when squeezed and by +28 meV when stretched, so dE/d ln V is 1.34 eV and dE/dP is −75.7 meV per GPa.", "The least direct gap changes by −26 meV when squeezed and by +28 meV when stretched, so its dE/d ln V is 1.33 eV and its dE/dP is −75.0 meV per GPa.", "The moments are too weak for a slope, at 0.027 μB per atom. From the squeezed cell to the stretched one, the integral of the spin density's size is 0.027, 0.027 and 0.028 μB per atom.", "The remaining notes are on the crystal's structure and ground state.", "The magnetic order is undecided, since the lowest states are too close to rank with confidence."]}, "run_times": {"this_property": ["r²SCAN+rVV10 relaxation in a fixed cell, 11 runs (43 atoms, 84 k-points, spin-polarised): from 53 s (1 step) to 3.3 min (9 steps) on 16 vCPUs (AMD EPYC), summing to 22 min.", "r²SCAN+rVV10 single point with band energies, 3 runs (43 atoms, 84 k-points, spin-polarised): from 46 s (bands at 54 k-points) to 63 s (bands at 81 k-points) on 16 vCPUs (AMD EPYC), summing to 2.7 min.", "Together these used 6.6 vCPU-hours."]}}